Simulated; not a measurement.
{"formula": "BaLaCuTe3", "space_group": "Cmcm", "property": "electronic permittivity and Born charges", "method": {"name": "HSE06 perturbation theory, with the ions held, on the structure from r²SCAN+rVV10", "program": "dft", "known_error": "In our tests of HSE06 on 19 crystals without moments, the electronic permittivity was typically 2% from the measured one, and at worst 35% too low."}, "notes": ["The indices and the reflectance, at normal incidence, hold well below the gap and above the vibrations, and the polarisability is by Clausius and Mossotti's relation. A single permittivity is a mean over directions, and the single index and the reflectance follow from the mean electronic permittivity. The principal indices are listed lowest first, and the birefringence is their spread.", "Tensors have x along a and y in the plane of a and b, and a Born tensor is that of the atom at its site's listed position, with a row for each direction of the field. An element's sites are numbered in the structure's order.", "The structure's stability wasn't tested in HSE06.", "The values leave out spin–orbit coupling.", "The remaining notes are on the crystal's structure and ground state.", "A measured crystal that otherwise matches it is reported with a distortion to a lower symmetry, which the calculated one lacks.", "r²SCAN+rVV10 puts Cu's and Ag's filled d levels too high, so such a compound's gap is typically 0.6 to 1.1 eV too narrow, and can close.", "With spin–orbit coupling a gap in r²SCAN+rVV10 is usually too narrow, so it needn't be nearer the real one than the gap without."], "caution": "Some of these results are doubtful; see the notes after them.", "values": {"electronic_permittivity": 7.36, "refractive_index": 2.71, "principal_refractive_indices": [2.609, 2.764, 2.764], "birefringence": 0.156, "reflectance_below_the_gap": 0.213, "electronic_polarisability_Å3_per_formula_unit": 32.2, "electronic_permittivity_tensor": [[7.64, 0, 0], [0, 6.8, 0], [0, 0, 7.64]], "born_charges_e": [{"site": "Ba", "mean": 2.92, "tensor": [[2.76, 0, 0], [0, 3.43, 0], [0, 0, 2.59]]}, {"site": "La", "mean": 3.92, "tensor": [[4.44, 0, 0], [0, 2.55, 0.39], [0, 0.58, 4.79]]}, {"site": "Cu", "mean": 0.6, "tensor": [[0.75, 0, 0], [0, 0.5, 0], [0, 0, 0.56]]}, {"site": "Te1", "mean": -2.5, "tensor": [[-2.13, 0, 0], [0, -2.04, 0], [0, 0, -3.33]]}, {"site": "Te2", "mean": -2.47, "tensor": [[-2.91, 0, 0], [0, -2.22, 0.32], [0, 0.54, -2.3]]}]}, "structure": {"cell": {"a": 4.524, "b": 14.792, "c": 11.868}, "sites": [["Ba", "4c", 0, 0.2527, 0.25], ["La", "4a", 0, 0, 0], ["Cu", "4c", 0, 0.5336, 0.25], ["Te", "4c", 0, 0.9303, 0.25], ["Te", "8f", 0, 0.3582, 0.5721]], "relaxed_in": "r²SCAN+rVV10", "starting_structure": "a calculated one from the Open Quantum Materials Database"}, "ground_state": {"method": "r²SCAN+rVV10", "program": "dft", "energy_above_hull_meV_per_atom": 0, "magnetic_order": "none"}, "notes_on_the_results": {"notes": ["Those differ slightly, which adds to the error of any difference between the runs, and can by itself fail a check.", "The field's k-mesh was a little too coarse. So HSE06's response is corrected by two thirds of the change that r²SCAN shows from that mesh to a converged one, since HSE06's electronic permittivity changed by about that share in our tests. Uncorrected, the mean electronic permittivity is 7.17.", "Where the gap without exact exchange is narrow or closed, as it is here, HSE06's electronic permittivity can be far off."]}, "run_times": {"this_property": ["HSE06 single point (12 atoms, 24 k-points): 32 s on 16 vCPUs (Intel Xeon).", "HSE06 DFPT permittivity and Born charges with their ground state (12 atoms, 24 k-points): 25 min on 32 vCPUs (Intel Xeon).", "r²SCAN DFPT permittivity and Born charges with their ground state (12 atoms, 24 k-points): 3.4 min on 16 vCPUs (Intel Xeon).", "r²SCAN DFPT permittivity and Born charges with their ground state (12 atoms, 81 k-points, further k-points of its own for the field's response): 1.8 min on 16 vCPUs (Intel Xeon).", "Together these used 15 vCPU-hours."]}}